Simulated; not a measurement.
{"formula": "ZrTiCu2", "space_group": "P4/mmm", "property": "plasma frequency and Fermi velocity", "method": {"name": "r²SCAN", "program": "The DFT code and BoltzTraP2 26.3.1", "known_error": "In our tests on 28 metals, its plasma frequencies missed the measured ones by 13% in the median and were mostly too high, most of all in the magnets Fe and FeSn, at 1.7 and 2.6 times the measured."}, "notes": ["BoltzTraP2 interpolated the bands from 288 irreducible k-points. The sums over the Fermi surface are at 300 K, without spin–orbit coupling. The plasma frequency is Drude's, unscreened. All electrons are taken to have one mean free path λ, which isn't calculated. Correlations that make electrons heavier are left out.", "These are the figures of the magnetic order that is given, and can change much with that order.", "The remaining notes are on the crystal's structure and ground state.", "r²SCAN can give a metal moments that are too large, or that the real one lacks, and can choose the wrong order."], "values": {"plasma_frequency_eV": 3.95, "rms_fermi_velocity_1e5_m_per_s": 4.29, "resistivity_times_mean_free_path_1e-16_ohm_m2": 14.6, "lowest_plasma_frequency_eV": 2.99, "highest_plasma_frequency_eV": 4.35, "resistivity_times_mean_free_path_along_best_axis_1e-16_ohm_m2": 12.3, "resistivity_times_mean_free_path_along_worst_axis_1e-16_ohm_m2": 23.3, "spin_polarisation_of_current_percent": -43}, "structure": {"cell": {"a": 3.132, "c": 6.447}, "sites": [["Zr", "1a", 0, 0, 0], ["Ti", "1b", 0, 0, 0.5], ["Cu", "2h", 0.5, 0.5, 0.2851]], "relaxed_in": "r²SCAN", "starting_structure": "a calculated one from the Alexandria database"}, "ground_state": {"method": "r²SCAN", "program": "dft", "energy_above_hull_meV_per_atom": 56, "magnetic_order": "ferromagnetic"}, "notes_on_the_results": {"notes": ["The plasma frequency is 4.35 eV in the ab plane and 2.99 along c, with a root mean square of 3.95.", "The resistivity times λ is 12.3 × 10⁻¹⁶ Ω m² in the ab plane and 23.3 along c, with a harmonic mean of 14.6.", "The mean plasma frequency is 2.11 eV for the majority spin and 3.34 eV for the minority spin, which add in squares. In these sums the two spins have 0.28 and 0.24 states per eV and atom, with root-mean-square velocities of 3.13 and 5.33 × 10⁵ m/s. With one relaxation time, the current's spin polarisation is 43%, in favour of the minority spin."]}, "run_times": {"this_property": ["r²SCAN single point with band energies, 3 runs (4 atoms, 3,456 k-points, spin-polarised): from 8 s (bands at 126 k-points) to 15 s (bands at 320 k-points) on 16 vCPUs (Intel Xeon), summing to 38 s.", "BoltzTraP2, band interpolation and Boltzmann transport, 2 runs (4 atoms, 9 bands): 8 s (126 irreducible k-points) and 8 s (288 irreducible k-points) on 4 vCPUs (AMD EPYC).", "Together these used 11 vCPU-minutes."]}}